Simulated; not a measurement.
{"material": "amorphous SiO₂/largely crystalline HfO₂ with an oxide layer of 75% Al and 25% Li", "family": "dipole layers between amorphous silica and largely crystalline hafnia", "design": {"dopant": "Al", "codopant": "Li", "share": 25}, "added_cations_1e14_per_cm2": {"Al": 5.44, "Li": 1.81}, "method": "Learned potentials made this structure. NEP89 quenched the two films, and PET-MAD relaxed them, and then, with every mass set to 25 u, melted the middle of the stack at 5000 K, held it at 3200 K for 4.5 ps, cooled it to 1400 K in 9 ps and then to 100 K, and relaxed it. r²SCAN at 500 eV (PAW, Γ point, dipole correction) then relaxed it for up to 12 steps, towards 0.12 eV/Å. Atoms tagged 0 stayed where the potentials put them, and those tagged 2 moved as one body. The undoped stacks' and crystalline oxides' values were calculated beforehand in the DFT code, with the same PAW files. A threshold shift is the vacuum step of a blank, which is the same stack with a layer of HfO₂, less this stack's.", "check_against_measurements": "This method missed its check: for six elements, differences between mean shifts were 0.32 V off, where 0.25 was allowed and predicting no change gives 0.44. That supports a large change's direction, and not its size. The other quantities are unchecked. Measured with Al alone, in other stacks: +40 mV for each 10¹⁴/cm² (Suarez-Segovia et al., IEEE Electron Device Letters), and +0.12 V for 0.56 nm of its oxide (Zheng et al., IEEE Transactions on Electron Devices, 2022). No measured shift was compared for Li.", "limits": "There is no silicon channel, gate metal or fixed charge, and the layer was put at the interface by hand. The potentials have no explicit long-range electrostatics. PET-MAD's energies favour large dipoles more than r²SCAN's do, so it probably exaggerates differences between layers. The slab's free faces can set its gap. The melt's height is fixed by an assumed volume for each oxide, which the added thickness mostly repeats.", "note": "This is one small glass. Its step scatters from glass to glass by 0.6 to 1.2 V, depending on the layer, so only the mean of many is a prediction. A state's shares are as the DFT code divides it among the atoms, and another division would give other shares.", "zero_of_the_shifts": "The blank only adds HfO₂ to HfO₂, which should shift nothing, yet its vacuum step lies 0.26 ± 0.05 V from that of the stack with no layer, for an unknown cause. So the zero of these shifts is unsure by about that much, and those from the blank were mostly more negative than the measured ones.", "threshold_shift_of_all_cells_V": {"mean": -0.305, "standard_error": 0.081, "cells": 128, "mean_from_the_stack_with_no_layer": -0.041}, "r2SCAN": {"vacuum_step_hafnia_less_silica_eV": -1.303, "slab_gap_eV": 3.756, "highest_filled_state_shares": {"O": 0.94, "Si": 0.01, "Hf": 0.04, "Li": 0.0, "Al": 0.01}, "lowest_empty_state_shares": {"O": 0.38, "Si": 0.0, "Hf": 0.61, "Li": 0.0, "Al": 0.01}, "threshold_shift_V": -0.374, "largest_force_left_eV_per_angstrom": 0.089, "dopants": {"Al": {"effective_coordination_number": 4.61, "oxygen_bond_angstrom": 1.845, "share_of_its_oxygens_on_Si": 0.16, "share_of_its_oxygens_on_Hf": 0.88}, "Li": {"effective_coordination_number": 2.35, "oxygen_bond_angstrom": 1.919, "share_of_its_oxygens_on_Si": 1.0, "share_of_its_oxygens_on_Hf": 0.0}}, "Si_O_Si_bridges": 42, "oxygens_on_one_Si": 12, "O_O_bonds": 0}, "structure_from_the_learned_potentials": {"cell_angstrom": [10.5, 10.5, 28.0], "elements": "O O O O Si O O Si Si Si O O Si O O O O Si Si O O O O O Si Si O Si O O O O O Si Si Si O Si Si Si Si O O O O O O Si O O O O O O O O O O Si Si Si O O Si O O Si O O O Si O O O Hf O O Hf O O O Hf O O Hf O Hf Hf O O O O Hf Hf Hf O O O Hf Hf O O O O O O O Hf Hf Hf Hf O O Hf Hf O O O O Hf O O Hf Hf O Hf O Hf O O O Hf O O O O O O Hf O O O O O Li O O Al O O O Al O Li O Al O Al O O Al Al", "tags": "010010111110011101101110100110101000000001110010011010100001000001101110212112121222212221121112211222222211111112221111121121121212121222221211111111111111111111", "positions_angstrom": [[6.782, 2.084, 7.464], [7.982, 8.964, 10.734], [2.41, 1.189, 8.262], [6.141, 0.869, 5.225], [4.538, 6.54, 14.066], [6.708, 7.78, 6.493], [7.327, 8.222, 13.227], [0.318, 1.438, 11.288], [9.937, 6.532, 12.242], [7.378, 9.461, 12.218], [2.848, 3.945, 12.073], [4.824, 8.987, 5.346], [7.979, 6.825, 6.911], [6.578, 10.163, 15.711], [4.576, 6.127, 9.917], [9.568, 6.882, 10.612], [10.348, 5.186, 8.147], [2.619, 0.29, 9.613], [8.207, 7.519, 9.948], [9.706, 1.882, 7.867], [0.39, 3.098, 11.202], [8.138, 0.103, 13.136], [6.964, 6.597, 10.476], [5.014, 4.557, 7.662], [5.249, 0.744, 11.0], [10.426, 5.354, 6.531], [1.465, 5.712, 6.079], [1.24, 4.046, 12.322], [2.111, 9.286, 9.295], [2.702, 5.34, 8.357], [0.79, 5.591, 12.031], [10.083, 3.88, 5.975], [0.187, 0.733, 12.693], [9.359, 0.531, 8.701], [7.016, 2.098, 5.852], [4.957, 0.007, 5.953], [5.346, 5.989, 5.403], [6.513, 0.741, 8.322], [1.21, 9.049, 7.985], [5.143, 7.518, 6.013], [9.977, 2.309, 6.321], [5.545, 4.483, 11.636], [1.772, 1.019, 10.732], [10.24, 7.986, 12.92], [9.336, 6.486, 6.036], [7.905, 10.429, 8.34], [4.079, 0.039, 10.168], [2.366, 6.455, 7.23], [0.948, 1.643, 5.986], [4.696, 2.0, 11.84], [6.26, 1.227, 9.83], [7.331, 5.355, 7.1], [6.819, 4.768, 15.452], [8.602, 1.874, 5.512], [3.982, 3.527, 9.809], [1.222, 7.476, 7.775], [6.362, 3.542, 5.452], [3.753, 7.246, 6.876], [2.174, 0.802, 6.666], [5.593, 6.067, 11.204], [5.979, 4.816, 6.381], [10.334, 9.829, 8.26], [5.356, 10.391, 7.551], [4.13, 4.898, 8.978], [1.809, 9.721, 6.638], [5.023, 6.846, 12.496], [4.255, 3.497, 11.426], [3.577, 0.885, 5.845], [9.64, 0.994, 10.227], [4.528, 4.888, 14.241], [5.465, 3.881, 15.1], [8.545, 7.534, 8.231], [7.741, 5.534, 20.949], [8.388, 3.117, 14.006], [2.49, 6.653, 21.245], [2.208, 6.871, 19.121], [5.618, 7.159, 15.123], [9.492, 1.402, 21.246], [5.791, 2.433, 14.497], [7.739, 8.06, 20.756], [2.547, 1.607, 19.133], [4.24, 4.069, 22.345], [4.231, 2.813, 20.762], [5.99, 8.026, 22.708], [2.489, 1.404, 21.247], [4.89, 3.774, 16.632], [5.992, 6.652, 21.24], [4.239, 9.319, 22.343], [2.492, 5.219, 22.775], [9.742, 4.378, 15.672], [2.576, 9.354, 19.157], [0.737, 8.06, 20.759], [6.017, 5.527, 17.436], [7.348, 8.207, 15.215], [7.557, 8.305, 18.723], [5.993, 5.218, 22.769], [0.738, 2.81, 20.764], [8.822, 5.584, 12.874], [10.277, 9.708, 13.953], [5.991, 1.402, 21.245], [9.491, 2.774, 22.717], [2.487, 8.026, 22.715], [5.99, 10.466, 22.772], [2.491, 10.468, 22.773], [4.239, 0.287, 20.953], [7.739, 2.81, 20.761], [5.896, 4.077, 18.863], [0.943, 2.916, 18.606], [7.658, 2.915, 18.581], [2.446, 0.073, 17.584], [4.104, 8.038, 18.556], [7.416, 7.177, 17.128], [8.778, 6.632, 15.242], [0.74, 9.315, 22.344], [7.741, 9.314, 22.342], [9.491, 10.465, 22.773], [6.097, 1.522, 19.045], [4.051, 6.254, 17.486], [5.96, 6.873, 19.15], [9.626, 0.327, 17.065], [0.48, 9.584, 17.865], [7.741, 0.285, 20.955], [4.348, 2.744, 18.446], [7.475, 1.387, 14.692], [9.489, 8.023, 22.711], [9.598, 5.948, 17.004], [2.749, 4.004, 18.304], [7.742, 4.068, 22.342], [5.717, 9.281, 18.296], [9.489, 5.217, 22.771], [8.115, 10.09, 18.155], [0.741, 4.067, 22.348], [0.962, 1.543, 17.12], [5.989, 2.778, 22.713], [0.487, 4.774, 18.035], [0.741, 0.284, 20.954], [0.742, 5.532, 20.955], [2.489, 2.777, 22.718], [9.492, 6.651, 21.242], [4.232, 8.062, 20.759], [7.5, 1.781, 16.852], [4.239, 5.536, 20.954], [9.515, 1.972, 18.922], [1.24, 6.782, 16.647], [0.357, 6.426, 9.302], [9.659, 1.272, 15.204], [9.128, 9.357, 15.636], [2.218, 5.66, 17.773], [0.903, 3.414, 13.737], [3.25, 8.82, 16.814], [4.322, 1.011, 17.286], [2.208, 7.958, 15.614], [9.641, 7.319, 18.849], [10.331, 3.683, 9.198], [1.359, 9.401, 15.034], [8.402, 4.97, 14.491], [8.126, 4.76, 17.909], [10.042, 2.939, 14.676], [3.087, 7.121, 14.379], [5.924, 10.141, 11.936], [0.896, 8.215, 18.948], [6.145, 0.332, 17.413]]}, "structure_after_r2SCAN": {"cell_angstrom": [10.5, 10.5, 28.0], "elements": "O O O O Si O O Si Si Si O O Si O O O O Si Si O O O O O Si Si O Si O O O O O Si Si Si O Si Si Si Si O O O O O O Si O O O O O O O O O O Si Si Si O O Si O O Si O O O Si O O O Hf O O Hf O O O Hf O O Hf O Hf Hf O O O O Hf Hf Hf O O O Hf Hf O O O O O O O Hf Hf Hf Hf O O Hf Hf O O O O Hf O O Hf Hf O Hf O Hf O O O Hf O O O O O O Hf O O O O O Li O O Al O O O Al O Li O Al O Al O O Al Al", "tags": "010010111110011101101110100110101000000001110010011010100001000001101110212112121222212221121112211222222211111112221111121121121212121222221211111111111111111111", "positions_angstrom": [[6.782, 2.084, 7.464], [8.015, 8.956, 10.637], [2.41, 1.189, 8.262], [6.141, 0.869, 5.225], [4.692, 6.514, 13.96], [6.708, 7.78, 6.493], [7.451, 8.167, 13.088], [0.382, 1.487, 11.232], [10.065, 6.548, 12.13], [7.452, 9.438, 12.123], [2.963, 4.009, 11.994], [4.824, 8.987, 5.346], [7.979, 6.825, 6.911], [6.763, 10.124, 15.542], [4.631, 6.119, 9.892], [9.676, 6.931, 10.532], [10.348, 5.186, 8.147], [2.655, 0.274, 9.599], [8.281, 7.505, 9.897], [9.706, 1.882, 7.867], [0.48, 3.142, 11.104], [8.272, 0.058, 12.996], [7.076, 6.529, 10.4], [5.014, 4.557, 7.662], [5.272, 0.713, 10.99], [10.426, 5.354, 6.531], [1.465, 5.712, 6.079], [1.357, 4.085, 12.205], [2.125, 9.279, 9.284], [2.702, 5.34, 8.357], [0.931, 5.632, 11.878], [10.083, 3.88, 5.975], [0.265, 0.841, 12.666], [9.359, 0.531, 8.701], [7.016, 2.098, 5.852], [4.957, 0.007, 5.953], [5.346, 5.989, 5.403], [6.513, 0.741, 8.322], [1.21, 9.049, 7.985], [5.143, 7.518, 6.013], [9.977, 2.309, 6.321], [5.665, 4.427, 11.528], [1.83, 1.016, 10.721], [10.387, 7.988, 12.823], [9.336, 6.486, 6.036], [7.905, 10.429, 8.34], [4.114, -0.004, 10.152], [2.366, 6.455, 7.23], [0.948, 1.643, 5.986], [4.707, 1.974, 11.81], [6.272, 1.231, 9.828], [7.331, 5.355, 7.1], [6.986, 4.719, 15.252], [8.602, 1.874, 5.512], [4.021, 3.497, 9.76], [1.222, 7.476, 7.775], [6.362, 3.542, 5.452], [3.753, 7.246, 6.876], [2.174, 0.802, 6.666], [5.709, 6.017, 11.123], [5.979, 4.816, 6.381], [10.334, 9.829, 8.26], [5.356, 10.391, 7.551], [4.13, 4.898, 8.978], [1.809, 9.721, 6.638], [5.185, 6.819, 12.409], [4.34, 3.477, 11.363], [3.577, 0.885, 5.845], [9.676, 1.014, 10.218], [4.666, 4.864, 14.107], [5.625, 3.842, 14.92], [8.545, 7.534, 8.231], [7.939, 5.503, 20.731], [8.56, 3.066, 13.817], [2.687, 6.622, 21.027], [2.4, 6.834, 18.914], [5.778, 7.104, 15.026], [9.689, 1.37, 21.029], [5.939, 2.403, 14.295], [7.937, 8.029, 20.539], [2.735, 1.569, 18.914], [4.437, 4.038, 22.127], [4.429, 2.782, 20.544], [6.187, 7.995, 22.49], [2.687, 1.373, 21.029], [5.062, 3.726, 16.447], [6.189, 6.621, 21.022], [4.436, 9.287, 22.125], [2.69, 5.188, 22.557], [9.882, 4.313, 15.516], [2.769, 9.317, 18.928], [0.934, 8.028, 20.541], [6.205, 5.496, 17.239], [7.524, 8.166, 15.063], [7.744, 8.274, 18.523], [6.19, 5.186, 22.551], [0.935, 2.779, 20.546], [8.965, 5.551, 12.709], [10.432, 9.72, 13.838], [6.188, 1.371, 21.027], [9.688, 2.743, 22.499], [2.685, 7.995, 22.497], [6.187, 10.435, 22.554], [2.688, 10.437, 22.555], [4.437, 0.256, 20.735], [7.937, 2.779, 20.543], [6.082, 4.036, 18.657], [1.142, 2.876, 18.388], [7.841, 2.895, 18.382], [2.642, 0.044, 17.352], [4.294, 8.002, 18.338], [7.623, 7.134, 16.942], [8.953, 6.578, 15.052], [0.937, 9.284, 22.126], [7.938, 9.283, 22.124], [9.688, 10.434, 22.556], [6.284, 1.484, 18.849], [4.225, 6.204, 17.296], [6.155, 6.839, 18.935], [9.811, 0.306, 16.923], [0.656, 9.558, 17.69], [7.938, 0.254, 20.737], [4.532, 2.702, 18.239], [7.611, 1.36, 14.532], [9.687, 7.992, 22.493], [9.783, 5.916, 16.814], [2.934, 3.963, 18.1], [7.939, 4.037, 22.124], [5.904, 9.241, 18.104], [9.686, 5.186, 22.553], [8.261, 10.075, 17.955], [0.938, 4.035, 22.13], [1.16, 1.518, 16.899], [6.186, 2.746, 22.495], [0.683, 4.738, 17.83], [0.938, 0.252, 20.736], [0.94, 5.501, 20.737], [2.686, 2.746, 22.501], [9.69, 6.62, 21.024], [4.429, 8.031, 20.541], [7.624, 1.778, 16.66], [4.437, 5.505, 20.736], [9.703, 1.912, 18.69], [1.42, 6.772, 16.465], [0.545, 6.311, 9.363], [9.79, 1.23, 15.074], [9.302, 9.304, 15.486], [2.4, 5.62, 17.576], [1.051, 3.455, 13.624], [3.46, 8.792, 16.597], [4.523, 0.965, 17.091], [2.368, 7.955, 15.44], [9.835, 7.287, 18.651], [10.169, 3.694, 9.208], [1.533, 9.429, 14.902], [8.566, 4.913, 14.317], [8.307, 4.73, 17.726], [10.197, 2.881, 14.514], [3.238, 7.109, 14.214], [5.986, 10.124, 11.918], [1.099, 8.179, 18.737], [6.348, 0.3, 17.247]]}, "run_times": ["melt and quench of 2 cells with the learned potential PET-MAD, 64 runs (162 atoms): 2,732 to 5,122 s each on 4 vCPUs (AMD EPYC, Intel Xeon).", "r²SCAN relaxation, 128 runs (162 atoms): 128 to 1,038 s each on 16 vCPUs (AMD EPYC, Intel Xeon).", "HSE06 single point, 4 runs (162 atoms): 562 to 957 s each on 16 vCPUs (AMD EPYC, Intel Xeon)."]}